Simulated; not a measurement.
{"material": "amorphous Bi₆₈Pb₃₂ oxide", "nominal_atomic_percent": {"Bi": 29.06, "O": 57.26, "Pb": 13.68}, "how_its_cells_were_made": "The learned potential PET-MAD-S 1.6 cooled 6 melts of about 102 atoms (starting temperature 4000 to 4400 K) at 88 to 97 K/ps, with its pressure corrected to DFT's, to 45% of their starting temperature, and then to 300 K in a few ps. VASP, in r²SCAN+rVV10 without spin, then relaxed each glass's atoms and volume at 0 K. Springs kept the hot anions from pairing. So fast a quench leaves more disorder than a real glass has, and the composition may really crystallise or unmix.", "cell": "Number 5 of 6. One cell's values scatter about the glass's.", "atoms_in_the_cell": {"Bi": 28, "O": 56, "Pb": 14}, "structure": {"method": "A learned potential's quench, last relaxed in r²SCAN+rVV10 by our DFT code.", "cubic_cell_side_angstrom": 12.407, "positions_angstrom": {"Bi": [[4.16, 2.82, 10.15], [7.01, 0.15, 11.2], [7.51, 3.37, 0.93], [7.19, 3.59, 8.99], [5.63, 9.2, 8.23], [1.61, 11.32, 0.94], [2.61, 11.02, 7.38], [2.4, 2.01, 6.93], [10.12, 2.75, 10.39], [9.32, 12.22, 8.75], [9.25, 8.56, 3.47], [10.4, 4.47, 2.09], [0.25, 2.33, 0.44], [0.73, 0.36, 9.72], [3.09, 8.11, 1.13], [2.83, 7.63, 9.94], [3.98, 10.94, 10.98], [11.83, 9.57, 9.96], [6.83, 10.12, 1.4], [12.0, 8.65, 1.31], [0.74, 4.9, 8.78], [3.53, 4.64, 0.73], [8.97, 9.3, 6.88], [6.3, 6.31, 2.85], [6.39, 0.4, 7.05], [7.73, 0.76, 3.33], [10.89, 3.2, 6.73], [0.92, 1.48, 3.78]], "O": [[5.88, 1.69, 9.89], [0.14, 3.02, 2.44], [10.22, 9.48, 5.25], [10.2, 9.82, 8.61], [9.64, 7.25, 7.16], [11.19, 4.17, 0.16], [5.58, 4.39, 10.35], [12.09, 6.66, 8.43], [3.58, 6.24, 11.36], [6.32, 0.35, 4.84], [2.07, 6.03, 1.35], [10.9, 9.35, 12.02], [1.98, 1.09, 1.08], [8.04, 10.7, 12.2], [4.08, 8.97, 11.58], [4.79, 7.84, 3.55], [2.5, 6.1, 8.33], [8.38, 11.9, 6.83], [7.85, 7.98, 4.99], [10.23, 4.99, 5.69], [3.63, 4.28, 2.84], [1.21, 8.33, 0.0], [8.45, 10.4, 2.78], [1.92, 11.12, 11.17], [8.36, 3.78, 10.79], [0.72, 10.99, 8.49], [3.88, 3.31, 8.15], [5.34, 5.99, 1.04], [11.51, 6.63, 1.34], [2.11, 2.86, 4.78], [7.31, 11.67, 9.34], [5.01, 8.32, 6.42], [11.46, 11.58, 10.57], [7.4, 7.98, 2.24], [8.97, 2.05, 8.69], [1.98, 9.56, 2.29], [11.99, 1.22, 8.11], [3.71, 9.87, 9.0], [8.25, 5.14, 1.72], [3.29, 5.79, 5.42], [7.94, 5.57, 8.46], [6.69, 2.57, 2.82], [0.31, 4.32, 6.8], [4.78, 7.37, 9.12], [4.12, 1.17, 6.11], [3.89, 1.32, 3.22], [11.72, 1.8, 5.14], [2.79, 0.33, 8.59], [1.57, 3.73, 12.14], [9.33, 2.59, 1.55], [3.73, 11.36, 0.85], [10.74, 4.3, 8.97], [6.48, 12.25, 1.93], [1.55, 0.08, 5.91], [5.27, 11.05, 6.99], [9.01, 0.71, 11.18]], "Pb": [[11.68, 6.71, 6.19], [0.39, 5.82, 12.07], [3.13, 7.9, 5.08], [8.16, 5.78, 6.19], [4.44, 5.52, 7.39], [4.34, 1.15, 1.15], [11.76, 12.18, 6.34], [4.13, 12.01, 4.5], [1.77, 4.95, 3.92], [10.13, 11.53, 0.16], [9.82, 6.38, 9.4], [4.8, 3.05, 4.33], [6.06, 9.34, 4.67], [5.85, 6.52, 11.14]]}}, "density": {"method": "The volume that VASP's r²SCAN+rVV10 gave after the learned potential's quench.", "known_error": "It was 4% from the measured density (root mean square) in 45 oxide glasses and dense films.", "g_per_cm3": 8.39}, "thermal_conductivity": {"method": "Calculated by the harmonic theory of Allen and Feldman, in r²SCAN+rVV10 without spin, by our plane-wave PAW DFT code. That relaxed the cell's atoms again at its volume, to 0.003 eV/Å, and found its force constants by perturbation theory, at 500 eV and Γ. They were interpolated to 4×4×4 wavevectors, with the long-ranged forces of the Born charges. A mode's diffusivity sums its couplings to the others by the heat flux, and we gave that sum's delta function a Gaussian's standard deviation of 0.67 meV, which is four spacings of the lower half of the modes. The modes have Bose–Einstein statistics, and the structure is frozen at every temperature. Anharmonicity, the long free paths of sound waves, any electrons' heat and a film's interfaces are left out.", "known_error": "It usually reads low, and it failed its check on films. For about 55 bulk oxide glasses at room temperature, it gave a median 0.8 of the measured value, and 0.65 to 1.1 for eight in ten. About a quarter of those were measured as diffusivities, which we multiplied by our own heat capacities. For 19 oxide and nitride films the median was 0.8 too, but that range was 0.5 to 1.6, and it predicted the changes between one laboratory's films no better than assuming none. In–Zn and In–Ga–Zn oxides read 0.45 to 0.75, and no oxide of Hf or Zr could be checked. Other temperatures are nearly unchecked, and the cold values can be much lower still, as Si₃N₄'s was at 100 K.", "at_300_k_w_per_m_k": 0.38, "along_x_y_and_z_at_300_k_w_per_m_k": [0.354, 0.418, 0.369], "by_temperature_w_per_m_k": {"100 K": 0.215, "150 K": 0.279, "200 K": 0.326, "250 K": 0.358, "300 K": 0.38, "400 K": 0.406, "500 K": 0.42, "600 K": 0.428}}, "dielectric_response": {"method": "Perturbation theory in r²SCAN+rVV10 by our DFT code, on a shifted 2×2×2 mesh, with the ions' part from the harmonic modes at Γ. One soft mode can dominate that part in a cell.", "known_error": "These weren't themselves checked against measurements. In 356 oxide cells both constants were a median 2% above those of a method in VASP, whose static constant erred by about 25% against measured oxides. That one was 1.6 to 1.8 times too high for five of nine films with much La or Zr, and only 0.4 to 0.6 of the four highest measured constants, those of Nb₂O₅, SrTa₂O₆, LaLuO₃ and a bismuth borate.", "electronic_dielectric_constant": 5.27, "static_dielectric_constant": 23.1, "mean_born_charges_e": {"Bi": 3.73, "O": -2.56, "Pb": 2.79}}, "run_times": ["r²SCAN+rVV10 relaxation, perturbation theory with a field and Allen–Feldman sums in our DFT code (98 atoms): 1,021 s on 16 vCPUs (AMD EPYC)."]}